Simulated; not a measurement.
{"formula": "RbMgTiBr6", "space_group": "C2/c", "property": "relaxed structure and formation energy", "method": {"name": "r²SCAN+U+rVV10 (U = 1.4 eV on Ti)", "program": "dft", "known_error": "On oxides and halides with a U in our tests, it missed measured formation enthalpies by 0.03 eV per atom and volumes by 2% on average. Its competing phases and elements may have used any of our builds. Put on one zero, their energies agreed within 0.13 meV per atom in nine of ten, but about one magnetic run in fifty ended in another state."}, "notes": ["A learned potential took the relaxation's first steps, and DFT finished it. No distortion of lower symmetry was looked for, except any that an order of spins or orbitals brings, so the crystal may be unstable against one.", "The hull is built from a list of measured and predicted phases of these elements, in the same method. Most of those were relaxed by a learned potential and then loosely by DFT, which in a few left the potential's cell as it was.", "The energies of the metals with a U, and of O₂, F₂ and Cl₂, each have a shift that is fitted to measured formation enthalpies.", "A label such as Br1 counts that element's sites, in the structure's order.", "The crystal's structure is within 0.1 Å of space group P-31c.", "The formation energy is relative to bcc Rb, hcp Mg, Ti's fitted energy and solid Br₂.", "Our list of phases has no other structure of this formula, so none was compared.", "In our tests on five chlorides and bromides, the gap in r²SCAN with a U was up to 1.5 eV too narrow.", "r²SCAN+U+rVV10 can choose the wrong magnetic order, or give one to a crystal that really has none.", "A U can give moments to a compound with one d electron that really has none, as it does the metal SrVO₃, and VO₂, whose ions really pair.", "With a U, an order of the d orbitals can distort a crystal far more than it really does."], "caution": "Some of these results are doubtful; see the notes after them.", "values": {"formation_energy_eV_per_atom": -1.64, "energy_above_hull_meV_per_atom": 33, "band_gap_eV": 1.71, "gap_is_direct": true, "least_direct_gap_eV": 1.71, "density_g_per_cm3": 3.52, "volume_Å3_per_atom": 33.42, "magnetic_order": "ferromagnetic", "kind_of_order_is_decided_in_this_method": false, "net_moment_μB_per_formula_unit": 1.0, "dimensions_of_bonding": 3, "is_polar": false, "nearest_neighbours_Å": {"Ti–Br": 2.59, "Mg–Br": 2.64, "Rb–Br": 3.36}, "neighbours": {"Rb": "6 Br (2 at 3.36, 2 at 3.37 and 2 at 3.38 Å) [RbBr₆ octahedron, angles 80 to 100°]", "Mg": "6 Br (2 at 2.64 and 4 at 2.67 Å) [MgBr₆ octahedron, angles 81 to 98°]", "Ti": "6 Br (2 at 2.59, 2 at 2.60 and 2 at 2.62 Å) [TiBr₆ octahedron, angles 84 to 97°]", "Br1": "1 Ti at 2.60 Å, 1 Mg at 2.67 Å and 1 Rb at 3.37 Å", "Br2": "1 Ti at 2.59 Å, 1 Mg at 2.67 Å and 1 Rb at 3.38 Å", "Br3": "1 Ti at 2.62 Å, 1 Mg at 2.64 Å and 1 Rb at 3.36 Å"}, "shortest_distances_of_other_pairs_Å": {"Mg–Ti": 3.91}, "lowest_mixture_of_other_formulas": [{"formula": "Rb3Ti2Br9", "space_group": "Cmc2_1", "share_of_atoms": 0.518, "formation_energy_eV_per_atom": -1.718, "structure_is_by_analogy": true}, {"formula": "MgBr2", "space_group": "P-3m1", "share_of_atoms": 0.333, "formation_energy_eV_per_atom": -1.71, "structure_is_from": "the Materials Project"}, {"formula": "TiBr3", "space_group": "P-1", "share_of_atoms": 0.148, "formation_energy_eV_per_atom": -1.432, "structure_is_from": "the Materials Project"}], "energy_above_that_mixture_meV_per_atom": 33}, "structure": {"cell": {"a": 6.815, "b": 11.763, "c": 15.011, "beta": 90.28}, "sites": [["Rb", "4a", 0, 0, 0], ["Mg", "4e", 0, 0.3299, 0.25], ["Ti", "4e", 0, 0.6664, 0.25], ["Br", "8f", 0.132, 0.4979, 0.8494], ["Br", "8f", 0.1786, 0.1866, 0.8498], ["Br", "8f", 0.1908, 0.1833, 0.3517]], "relaxed_in": "r²SCAN+U+rVV10 (U = 1.4 eV on Ti)", "before_relaxation": {"source": "a calculated one from the Alexandria database", "space_group": "P-31c", "cell": {"a": 6.914, "c": 15.463}, "sites": [["Rb", "2b", 0, 0, 0], ["Mg", "2c", "1/3", "2/3", 0.25], ["Ti", "2d", "2/3", "1/3", 0.25], ["Br", "12i", 0.0095, 0.3797, 0.6521]]}}, "notes_on_the_results": {"notes": ["The lowest orders that were compared lie within 1 meV per magnetic atom of each other, so in this method the crystal would order only below about 10 K, if at all, unless other pairs of spins couple more strongly.", "The crystal's relaxation began in space group P-31c with 18 atoms in the primitive cell, and didn't keep that symmetry.", "Through its 6 Br, Mg shares edges with 3 Ti. Through its 6 Br, Ti shares edges with 3 Mg. That count leaves out Rb.", "The magnetic order is undecided, since the lowest states are too close to rank with confidence.", "Occupations of the d shells' natural orbitals, out of 1 for each spin, with U = 1.4 eV on Ti: Ti, majority 0.99, 0.29, 0.25, 0.10 × 2 and minority 0.24, 0.23, 0.08 × 2, 0.06.", "The electrons with a U may settle in several states, and this is the lowest that a search found in this cell. The orbitals with a U have less symmetry than the starting structure, and the atoms were free to follow.", "The band gap is direct, at a point near k = (0.49, 0, 0.35). Both edges of the gap belong to the majority spin. The conduction bands are as low at a point near k = (0.5, 0.33, 0.33), to within 0.01 eV. Here k is in the reciprocal axes of the conventional cell."]}, "run_times": {"relaxation_and_ground_state": ["The learned potential PET-MAD, first guess at the structure, which DFT may not use (18 atoms): 15 s on 4 vCPUs (AMD EPYC).", "r²SCAN+U+rVV10 single point, 15 runs (spin-polarised): from 7 s (18 atoms, 24 k-points, light settings) to 40 s (36 atoms, 12 k-points, light settings) on 16 vCPUs (Intel Xeon), summing to 4.6 min.", "r²SCAN+U+rVV10 single point, 3 runs (18 atoms, light settings): from 21 s (16 k-points) to 29 s (8 k-points, spin-polarised) on 4 vCPUs (Intel Xeon), summing to 77 s.", "r²SCAN+U+rVV10 search for the lowest filling of the orbitals, 3 runs (18 atoms, 9 k-points, spin-polarised, light settings): 65 s to 18 min each on 4 vCPUs (Intel Xeon), summing to 29 min.", "r²SCAN+U+rVV10 relaxation, 5 runs (18 atoms, spin-polarised): from 17 s (16 k-points, 2 steps) to 96 s (16 k-points, 9 steps) on 16 vCPUs, summing to 3.8 min.", "r²SCAN+U+rVV10 single point with band energies, 2 runs (18 atoms, 75 k-points, spin-polarised): 33 s (bands at 34 k-points) and 45 s (bands at 44 k-points) on 16 vCPUs (Intel Xeon).", "Together these used 4.6 vCPU-hours."]}}